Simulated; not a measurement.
{"film": "amorphous In–Ga oxide (In:Ga = 1:1)", "defect": "one added H", "method": "Plane-wave PAW DFT in VASP 6.6.1, with the potentials In_d, Ga_d_GW, Zn, O and H, at 450 eV, in a periodic amorphous cell of about 72 metal atoms, made self-consistent at the one k-point (¼, ¼, ¼). Each run begins with a rough one in PBEsol, which in a charged cell gives a BRMIX warning, as it starts from neutral atoms. Every run is a single point at a structure that r²SCAN relaxed in our DFT code, in a cell that a learned potential had quenched. A defect's structure is a minimum from a search about one site. It needn't be the lowest there, nor its charge the stable one. The cell has one defect for about 100 O, and a uniform background cancels any charge. Its O are matched to the perfect film's by the least movement, which also names any vacant site, and a distance from the defect is from the nearest of that site and its H. The O K edge is the absorption of X-rays by one O's 1s electron, in the dipole approximation, as the mean of three polarisations. The cell is made self-consistent, without spin, with a whole 1s electron or half of one taken from that O and from the cell, in the meta-GGA r²SCAN or LAK. With that density held, the empty levels are found at four special k-points. A line's energy is its level, plus the cost in total energy of the whole hole in the same functional, plus one constant for each method, which puts crystalline ZnO's highest peak at 537.6 eV, the median of seven published spectra, which span 1.1 eV. Lines are Gaussians, 1 eV wide at half height, and there are no vibrations or excitations of a second electron. Everything is for 528 to 548 eV. The edge is where the cross-section first reaches 0.25 Mb, the mean energy is weighted by it, and a peak is a maximum that stands out by 3% of the highest. An initial-state shift is the depth of r²SCAN's 1s level with no hole, less the mean in the perfect cell. For that, the levels of the half of the atoms that lie furthest from the defect are aligned with the perfect cell's. The O is the hydroxyl's, or at a vacancy the one within 4 Å whose level the vacancy changes most, up or down. It's compared with the O at the same site of the perfect film. A film's spectrum would be the mean over all its O. The initial-state shifts aren't corrected for the charged defect's periodic images or background. In, Ga and Zn count as bonded to O within 2.65, 2.35 and 2.5 Å, and to H within 2.45, 2.2 and 2.25, and H to O within 1.3.", "film's_making": "The film is modelled by 8 cubic, periodic and stoichiometric cells of 180 atoms, with no surface and no hydrogen of their own. A learned potential cooled each from a melt, at 10 K/ps from 1,900 to 700 K, at no pressure. r²SCAN relaxed the cells to zero pressure, though a cube keeps a shear stress of about 1 GPa, and aged them: it put a vacancy (neutral, and +2) or a proton at each O, or a hydride beside each metal atom, relaxed, undid that and relaxed again, and kept any form that was over 0.04 eV lower with no O–O or metal–metal bond. A wider search can still find lower ones. A sputtered or ALD film isn't made so, and its structure may differ.", "known_errors": "At three sites in r²SCAN with a whole hole, a 3×3×3 mesh in place of the four k-points changed the cross-section by 1% on average, and moved the edge and peaks by at most 0.1 eV, though a faint peak can come or go. No larger cell was tried, and no second code has repeated a spectrum.", "lab_check": "Six measured peaks of crystalline β-Ga₂O₃, In₂O₃ and Mg(OH)₂ were compared with our nearest ones. On the scale that we had fixed beforehand, from the highest peaks of ZnO and MgO, r²SCAN's with a whole hole were 1.0 eV off on average, or 30% of the peaks' spacing, which misses our bar of 15%. That matched different peaks of MgO, so after seeing the spectra we set the scale here on ZnO alone. On it the miss is 0.5 eV (15%) with a whole hole in either functional, which is no fresh test. Half a hole does as well on the oxides, but gives no separate first peak in the hydroxide. The heights weren't checked, and we found no measured spectrum of a film like these or of a defect.", "series": "O K edges: added H atoms in amorphous In–Ga oxide (In:Ga = 1:1)", "cell": {"name": "cell 8, site 169", "atoms_with_no_defect": "In36 Ga36 O108", "side_Å": 13.16, "film's_density_g/cm³": 6.02}, "charge": "+1", "hydrogen_is": "a hydroxyl", "atoms_within_4_Å_of_the_defect_or_described_below,_by_their_numbers_in_this_cell,_xyz_in_Å": "H 180: 0.00 0.00 0.00; O 169: 1.02 -0.36 0.26; O 155: -1.11 0.44 -0.38; Ga 54: 0.89 -1.37 1.79; Ga 39: -0.53 1.97 -1.39; O 125: 1.19 1.36 -1.78; In 33: -2.13 0.11 1.40; In 17: 1.82 -0.79 -1.70; O 149: -0.36 -0.29 2.58; In 6: 2.04 1.65 0.41; In 3: -1.69 -1.06 -1.88; O 87: 0.26 2.95 0.14; O 176: -2.52 -1.79 0.39; O 175: 0.10 -1.94 -2.54; O 164: -1.50 0.89 -2.85; O 150: 1.30 2.00 2.48; O 82: 0.14 -3.02 1.66; O 111: 3.44 0.13 -0.39; O 126: 2.12 -2.77 -1.05; O 78: 2.57 -1.08 2.49; Ga 37: 0.29 1.01 3.75", "O": "atom 169", "is": "a hydroxyl's O", "neighbours_(and_how_many_O_each_metal_has)": "Ga at 1.83 Å (4 O), In at 2.16 Å (6 O), In at 2.26 Å (7 O); H at 1.110 Å", "from_the_defect_Å": 1.11, "in_the_perfect_film": "Ga at 1.82 Å (4 O), Ga at 2.01 Å (5 O), In at 2.16 Å (6 O), In at 2.20 Å (7 O)", "moved_from_there_Å": 0.54, "initial-state_shift_in_r²SCAN_eV": 0.41, "of_which_the_change_from_the_perfect_film_eV": 0.46, "absorption_in_the_perfect_film": {"cross-section_in_Mb_at_every_0.5_eV_from_528_eV": {"r²SCAN, whole hole": "0.00 0.00 0.00 0.00 0.00 0.00 0.01 0.03 0.09 0.20 0.36 0.69 1.19 1.45 1.19 0.83 0.57 0.47 0.53 0.64 0.73 0.76 0.70 0.66 0.65 0.60 0.54 0.51 0.49 0.45 0.43 0.44 0.46 0.44 0.40 0.37 0.35 0.35 0.35 0.37 0.41", "r²SCAN, half a hole": "0.00 0.00 0.00 0.00 0.00 0.01 0.03 0.07 0.12 0.19 0.30 0.56 1.07 1.39 1.24 0.94 0.70 0.63 0.67 0.77 0.87 0.87 0.81 0.83 0.81 0.73 0.67 0.66 0.62 0.54 0.51 0.55 0.56 0.51 0.46 0.43 0.43 0.43 0.43 0.44 0.49", "LAK, whole hole": "0.00 0.00 0.00 0.00 0.00 0.00 0.01 0.04 0.10 0.20 0.37 0.69 1.19 1.43 1.16 0.79 0.53 0.44 0.51 0.60 0.69 0.72 0.67 0.62 0.62 0.58 0.52 0.49 0.48 0.44 0.42 0.44 0.46 0.44 0.40 0.37 0.35 0.34 0.34 0.37 0.41"}, "peaks_in_eV_(and_Mb)": {"r²SCAN, whole hole": "534.4 (1.45), 538.3 (0.76)", "r²SCAN, half a hole": "534.5 (1.39), 538.2 (0.89), 543.8 (0.57)", "LAK, whole hole": "534.4 (1.43), 538.4 (0.73)"}, "edge_eV": {"r²SCAN, whole hole": 532.69, "r²SCAN, half a hole": 532.82, "LAK, whole hole": 532.68}, "mean_energy_eV": {"r²SCAN, whole hole": 538.96, "r²SCAN, half a hole": 539.25, "LAK, whole hole": 538.95}}, "absorption_with_the_defect": {"cross-section_in_Mb_at_every_0.5_eV_from_528_eV": {"r²SCAN, whole hole": "0.00 0.00 0.00 0.00 0.00 0.00 0.00 0.00 0.02 0.06 0.14 0.26 0.47 0.80 1.02 0.87 0.62 0.52 0.51 0.59 0.71 0.79 0.77 0.74 0.84 1.10 1.34 1.34 1.03 0.74 0.65 0.58 0.50 0.44 0.40 0.37 0.35 0.34 0.36 0.38 0.39", "r²SCAN, half a hole": "0.00 0.00 0.00 0.00 0.00 0.00 0.01 0.02 0.05 0.09 0.15 0.24 0.40 0.70 0.95 0.86 0.67 0.57 0.55 0.63 0.73 0.73 0.68 0.69 0.79 0.91 0.94 1.01 1.22 1.38 1.29 1.04 0.82 0.67 0.58 0.51 0.47 0.47 0.51 0.53 0.49", "LAK, whole hole": "0.00 0.00 0.00 0.00 0.00 0.00 0.00 0.00 0.02 0.06 0.13 0.24 0.44 0.75 0.99 0.90 0.66 0.53 0.50 0.56 0.66 0.74 0.75 0.73 0.82 1.05 1.31 1.30 0.97 0.70 0.63 0.60 0.52 0.44 0.39 0.36 0.35 0.34 0.35 0.37 0.39"}, "peaks_in_eV_(and_Mb)": {"r²SCAN, whole hole": "535.0 (1.02), 538.6 (0.80), 541.2 (1.39)", "r²SCAN, half a hole": "535.1 (0.96), 538.2 (0.74), 542.6 (1.39)", "LAK, whole hole": "535.1 (1.00), 541.2 (1.35)"}, "edge_eV": {"r²SCAN, whole hole": 533.46, "r²SCAN, half a hole": 533.56, "LAK, whole hole": 533.52}, "mean_energy_eV": {"r²SCAN, whole hole": 540.04, "r²SCAN, half a hole": 540.62, "LAK, whole hole": 540.05}}, "change_from_the_perfect_film_eV": {"edge": {"r²SCAN, whole hole": 0.77, "r²SCAN, half a hole": 0.74, "LAK, whole hole": 0.84}, "mean energy": {"r²SCAN, whole hole": 1.08, "r²SCAN, half a hole": 1.37, "LAK, whole hole": 1.1}}, "run_times": ["r²SCAN ground state, with core levels and field gradients, in VASP, 2 runs (180 to 181 atoms): 702 to 704 s each on 16 vCPUs (AMD EPYC).", "r²SCAN single point with a core hole, and its absorption at that density, in VASP, 2 runs (180 to 181 atoms): 2,106 to 2,567 s each on 16 vCPUs (AMD EPYC).", "r²SCAN single point with half a core hole, and its absorption at that density, in VASP, 2 runs (180 to 181 atoms): 2,388 to 2,411 s each on 16 vCPUs (AMD EPYC, Intel Xeon).", "LAK single point with a core hole, and its absorption at that density, in VASP, 2 runs (180 to 181 atoms): 3,193 to 3,370 s each on 16 vCPUs (AMD EPYC, Intel Xeon).", "LAK ground state, with core levels and field gradients, in VASP, 2 runs (180 to 181 atoms): 695 to 718 s each on 16 vCPUs (Intel Xeon)."]}